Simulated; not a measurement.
{"material": "amorphous SiO₂/largely crystalline HfO₂ with an oxide layer of 75% Sr and 25% Ta", "family": "dipole layers between amorphous silica and largely crystalline hafnia", "design": {"dopant": "Sr", "codopant": "Ta", "share": 25}, "added_cations_1e14_per_cm2": {"Sr": 5.44, "Ta": 1.81}, "method": "Learned potentials made this structure. NEP89 quenched the two films, and PET-MAD relaxed them, and then, with every mass set to 25 u, melted the middle of the stack at 5000 K, held it at 3200 K for 4.5 ps, cooled it to 1400 K in 9 ps and then to 100 K, and relaxed it. r²SCAN at 500 eV (PAW, Γ point, dipole correction) then relaxed it for up to 12 steps, towards 0.12 eV/Å. Atoms tagged 0 stayed where the potentials put them, and those tagged 2 moved as one body. The undoped stacks' and crystalline oxides' values were calculated beforehand in the DFT code, with the same PAW files. A threshold shift is the vacuum step of a blank, which is the same stack with a layer of HfO₂, less this stack's.", "check_against_measurements": "This method missed its check: for six elements, differences between mean shifts were 0.32 V off, where 0.25 was allowed and predicting no change gives 0.44. That supports a large change's direction, and not its size. The other quantities are unchecked. Measured with Sr alone, in other stacks: the most negative of five caps of unknown dose (Kirsch et al., Applied Physics Letters, 2008), whose shifts were 0.25 to 0.6 V in size (Sivasubramani et al., VLSI Symposium 2007).", "limits": "There is no silicon channel, gate metal or fixed charge, and the layer was put at the interface by hand. The potentials have no explicit long-range electrostatics. PET-MAD's energies favour large dipoles more than r²SCAN's do, so it probably exaggerates differences between layers. The slab's free faces can set its gap. The melt's height is fixed by an assumed volume for each oxide, which the added thickness mostly repeats.", "note": "This is one small glass. Its step scatters from glass to glass by 0.6 to 1.2 V, depending on the layer, so only the mean of many is a prediction. A state's shares are as the DFT code divides it among the atoms, and another division would give other shares.", "zero_of_the_shifts": "The blank only adds HfO₂ to HfO₂, which should shift nothing, yet its vacuum step lies 0.26 ± 0.05 V from that of the stack with no layer, for an unknown cause. So the zero of these shifts is unsure by about that much, and those from the blank were mostly more negative than the measured ones.", "threshold_shift_of_all_cells_V": {"mean": -0.908, "standard_error": 0.078, "cells": 128, "mean_from_the_stack_with_no_layer": -0.643}, "r2SCAN": {"vacuum_step_hafnia_less_silica_eV": -1.388, "slab_gap_eV": 3.538, "highest_filled_state_shares": {"O": 0.95, "Si": 0.03, "Hf": 0.0, "Sr": 0.01, "Ta": 0.01}, "lowest_empty_state_shares": {"O": 0.35, "Si": 0.01, "Hf": 0.14, "Sr": 0.0, "Ta": 0.49}, "threshold_shift_V": 0.614, "largest_force_left_eV_per_angstrom": 0.057, "dopants": {"Sr": {"effective_coordination_number": 5.34, "oxygen_bond_angstrom": 2.548, "share_of_its_oxygens_on_Si": 0.5, "share_of_its_oxygens_on_Hf": 0.57}, "Ta": {"effective_coordination_number": 4.7, "oxygen_bond_angstrom": 1.947, "share_of_its_oxygens_on_Si": 0.25, "share_of_its_oxygens_on_Hf": 0.58}}, "Si_O_Si_bridges": 40, "oxygens_on_one_Si": 16, "O_O_bonds": 0}, "structure_from_the_learned_potentials": {"cell_angstrom": [10.5, 10.5, 29.0], "elements": "O O O O O O Si O O O O Si O Si O O O O O O Si Si O O O Si O O Si Si O O Si O O O Si Si O O O Si O Si O Si O O O O O Si Si Si O O Si Si O Si O Si O Si O O O Si O O O Si O O O Hf O O O Hf Hf Hf O O O Hf Hf O O O O O O O O O O O Hf O O Hf O Hf O Hf O O Hf Hf O O Hf O O Hf Hf Hf O O O O O Hf Hf Hf O O O O O O Hf O O O Hf Hf O O Hf Hf O O Sr Ta Sr Sr O Sr Sr O O Sr O O O O O O Ta O O", "tags": "1000110101101101010001000110101111010011010010111001100011011011001000101211222212112122121222211111122121122121211221122221211112122112111222121111111111111111111", "positions_angstrom": [[9.911, 5.679, 13.865], [0.661, 9.747, 8.054], [6.392, 0.08, 5.789], [7.056, 6.276, 7.678], [0.438, 3.248, 11.791], [6.548, 4.523, 9.659], [3.548, 4.322, 8.3], [8.581, 9.373, 14.328], [1.014, 5.761, 5.431], [1.678, 9.113, 10.469], [2.286, 3.703, 17.58], [2.032, 4.522, 5.73], [5.764, 6.03, 11.674], [7.519, 8.99, 9.508], [0.21, 8.219, 5.936], [8.693, 2.059, 9.327], [8.786, 9.761, 6.778], [3.984, 5.209, 9.622], [6.623, 9.384, 8.203], [3.448, 2.837, 8.948], [7.683, 5.137, 8.609], [1.561, 5.053, 16.972], [4.848, 4.446, 7.331], [6.923, 8.059, 5.853], [3.56, 4.6, 5.078], [9.857, 6.891, 9.249], [5.896, 2.537, 13.899], [0.083, 6.417, 7.842], [1.567, 10.27, 9.36], [8.781, 2.547, 7.803], [6.6, 7.994, 10.349], [8.092, 3.854, 14.654], [1.258, 7.868, 11.454], [2.361, 7.034, 12.2], [0.452, 0.403, 5.675], [1.201, 2.094, 15.126], [10.4, 6.648, 6.232], [6.131, 1.59, 6.356], [0.435, 6.866, 10.416], [9.617, 0.932, 11.625], [1.228, 3.154, 5.281], [2.219, 1.452, 14.027], [7.602, 1.926, 6.915], [0.953, 1.858, 6.242], [8.952, 8.258, 9.15], [5.069, 4.354, 5.724], [8.784, 5.716, 9.661], [7.391, 2.18, 11.649], [4.768, 3.77, 11.738], [2.431, 1.623, 6.851], [10.278, 2.245, 7.296], [0.567, 1.673, 11.531], [8.314, 1.305, 10.719], [3.51, 1.493, 8.043], [5.62, 2.829, 5.404], [5.017, 1.381, 7.509], [4.685, 3.45, 13.333], [6.938, 2.826, 15.202], [8.871, 6.285, 5.746], [5.248, 4.899, 10.631], [1.061, 1.155, 10.048], [7.275, 6.494, 6.087], [8.116, 7.08, 12.337], [6.587, 7.445, 11.872], [2.263, 4.556, 7.342], [8.531, 4.134, 7.671], [7.684, 10.327, 10.403], [10.399, 9.663, 6.608], [6.222, 5.468, 5.332], [3.064, 0.186, 8.852], [3.281, 2.626, 13.581], [7.186, 9.444, 6.668], [5.782, 7.593, 18.617], [4.048, 10.237, 23.91], [3.93, 1.336, 20.309], [9.711, 8.347, 19.917], [9.284, 2.59, 21.908], [7.544, 7.797, 23.864], [7.55, 10.239, 23.913], [5.795, 3.838, 23.492], [6.408, 5.426, 18.761], [7.547, 1.179, 22.388], [9.602, 1.802, 17.856], [7.579, 1.396, 20.316], [4.045, 2.544, 23.86], [0.79, 1.437, 16.964], [4.05, 6.424, 22.387], [9.297, 0.06, 22.099], [1.516, 0.961, 12.678], [4.044, 4.987, 23.918], [0.949, 9.096, 19.217], [2.29, 2.584, 21.907], [0.55, 4.984, 23.922], [9.292, 7.838, 21.907], [5.799, 0.061, 22.095], [2.421, 0.713, 17.95], [7.8, 6.92, 15.043], [9.672, 7.527, 18.097], [9.356, 2.415, 19.744], [0.145, 6.548, 20.281], [7.981, 3.891, 19.37], [5.8, 9.089, 23.485], [5.793, 2.587, 21.904], [4.16, 4.0, 16.373], [7.545, 4.989, 23.922], [5.761, 1.989, 19.688], [1.886, 6.424, 17.858], [0.54, 2.542, 23.863], [9.294, 3.839, 23.497], [5.998, 9.102, 19.86], [5.799, 5.308, 22.103], [0.124, 3.942, 19.61], [7.547, 6.427, 22.392], [4.642, 5.766, 17.342], [7.873, 5.58, 17.477], [2.301, 9.086, 23.485], [0.551, 6.421, 22.39], [8.899, 5.415, 15.595], [3.822, 9.033, 19.729], [2.306, 7.833, 21.9], [7.54, 2.546, 23.865], [4.054, 7.795, 23.858], [9.298, 5.312, 22.11], [3.708, 7.267, 18.58], [4.047, 1.175, 22.385], [0.824, 8.283, 17.076], [5.434, 9.673, 15.931], [7.953, 9.246, 19.616], [10.498, 7.574, 15.454], [0.555, 7.792, 23.857], [5.753, 0.225, 18.665], [2.298, 5.306, 22.1], [9.298, 9.09, 23.49], [2.374, 5.129, 15.591], [4.206, 1.897, 16.468], [0.548, 10.233, 23.916], [9.421, 5.44, 19.023], [2.315, 10.46, 19.802], [5.198, 3.713, 18.954], [2.295, 0.058, 22.096], [0.546, 1.174, 22.39], [2.296, 3.838, 23.493], [0.621, 1.14, 20.277], [5.8, 7.836, 21.9], [6.874, 0.226, 13.294], [9.318, 7.79, 13.809], [2.627, 3.982, 19.958], [8.669, 4.373, 12.086], [7.495, 1.38, 15.496], [8.001, 10.038, 16.779], [1.72, 5.004, 13.186], [5.908, 8.406, 12.94], [7.73, 6.347, 20.129], [5.362, 7.222, 14.945], [0.192, 10.12, 16.625], [10.429, 4.946, 17.016], [6.149, 3.662, 16.338], [4.555, 4.702, 14.361], [0.115, 8.36, 12.539], [2.966, 0.193, 14.8], [3.911, 0.034, 16.444], [3.96, 6.164, 20.174], [2.962, 8.756, 17.035]]}, "structure_after_r2SCAN": {"cell_angstrom": [10.5, 10.5, 29.0], "elements": "O O O O O O Si O O O O Si O Si O O O O O O Si Si O O O Si O O Si Si O O Si O O O Si Si O O O Si O Si O Si O O O O O Si Si Si O O Si Si O Si O Si O Si O O O Si O O O Si O O O Hf O O O Hf Hf Hf O O O Hf Hf O O O O O O O O O O O Hf O O Hf O Hf O Hf O O Hf Hf O O Hf O O Hf Hf Hf O O O O O Hf Hf Hf O O O O O O Hf O O O Hf Hf O O Hf Hf O O Sr Ta Sr Sr O Sr Sr O O Sr O O O O O O Ta O O", "tags": "1000110101101101010001000110101111010011010010111001100011011011001000101211222212112122121222211111122121122121211221122221211112122112111222121111111111111111111", "positions_angstrom": [[9.712, 5.697, 13.543], [0.661, 9.747, 8.054], [6.392, 0.08, 5.789], [7.056, 6.276, 7.678], [0.324, 3.225, 11.638], [6.54, 4.519, 9.643], [3.548, 4.322, 8.3], [8.404, 9.472, 14.039], [1.014, 5.761, 5.431], [1.698, 9.139, 10.435], [2.019, 3.719, 17.245], [2.032, 4.522, 5.73], [5.708, 5.986, 11.661], [7.484, 8.9, 9.478], [0.21, 8.219, 5.936], [8.625, 2.002, 9.308], [8.786, 9.761, 6.778], [3.957, 5.258, 9.584], [6.623, 9.384, 8.203], [3.448, 2.837, 8.948], [7.683, 5.137, 8.609], [1.307, 5.071, 16.628], [4.848, 4.446, 7.331], [6.923, 8.059, 5.853], [3.56, 4.6, 5.078], [9.869, 6.863, 9.257], [5.715, 2.553, 13.795], [0.083, 6.417, 7.842], [1.562, 10.28, 9.324], [8.781, 2.547, 7.803], [6.461, 7.861, 10.138], [7.913, 3.85, 14.468], [1.265, 7.921, 11.424], [2.371, 7.134, 12.222], [0.452, 0.403, 5.675], [0.955, 2.165, 14.82], [10.4, 6.648, 6.232], [6.131, 1.59, 6.356], [0.477, 6.862, 10.4], [9.567, 0.891, 11.544], [1.228, 3.154, 5.281], [2.076, 1.48, 13.86], [7.602, 1.926, 6.915], [0.953, 1.858, 6.242], [8.935, 8.206, 9.14], [5.069, 4.354, 5.724], [8.8, 5.68, 9.662], [7.264, 2.054, 11.584], [4.692, 3.726, 11.596], [2.431, 1.623, 6.851], [10.278, 2.245, 7.296], [0.488, 1.654, 11.397], [8.232, 1.199, 10.682], [3.51, 1.493, 8.043], [5.62, 2.829, 5.404], [5.017, 1.381, 7.509], [4.535, 3.46, 13.186], [6.764, 2.857, 15.081], [8.871, 6.285, 5.746], [5.213, 4.892, 10.572], [0.993, 1.175, 9.916], [7.275, 6.494, 6.087], [8.03, 7.226, 12.053], [6.46, 7.453, 11.699], [2.263, 4.556, 7.342], [8.531, 4.134, 7.671], [7.636, 10.195, 10.428], [10.399, 9.663, 6.608], [6.222, 5.468, 5.332], [3.064, 0.186, 8.852], [3.124, 2.672, 13.436], [7.186, 9.444, 6.668], [5.496, 7.619, 18.318], [3.71, 10.268, 23.515], [3.624, 1.36, 19.922], [9.388, 8.402, 19.53], [8.947, 2.621, 21.513], [7.207, 7.828, 23.469], [7.212, 10.27, 23.518], [5.458, 3.869, 23.097], [6.157, 5.429, 18.321], [7.209, 1.21, 21.992], [9.365, 1.802, 17.502], [7.187, 1.417, 19.881], [3.708, 2.575, 23.464], [0.551, 1.437, 16.62], [3.713, 6.455, 21.992], [8.96, 0.091, 21.704], [1.483, 0.929, 12.484], [3.707, 5.018, 23.523], [0.667, 9.098, 18.864], [1.953, 2.615, 21.512], [0.213, 5.015, 23.527], [8.955, 7.869, 21.512], [5.462, 0.092, 21.7], [2.151, 0.757, 17.653], [7.57, 6.991, 14.688], [9.391, 7.61, 17.724], [9.022, 2.434, 19.342], [-0.177, 6.597, 19.9], [7.666, 3.915, 18.926], [5.462, 9.12, 23.09], [5.456, 2.618, 21.509], [3.942, 4.017, 16.153], [7.208, 5.02, 23.527], [5.39, 2.008, 19.199], [1.628, 6.437, 17.527], [0.203, 2.573, 23.468], [8.957, 3.87, 23.102], [5.669, 9.13, 19.518], [5.461, 5.339, 21.708], [-0.203, 3.951, 19.264], [7.21, 6.458, 21.997], [4.397, 5.836, 17.009], [7.652, 5.71, 17.114], [1.963, 9.117, 23.09], [0.214, 6.452, 21.995], [8.694, 5.511, 15.263], [3.53, 9.055, 19.431], [1.969, 7.864, 21.505], [7.202, 2.577, 23.47], [3.717, 7.826, 23.463], [8.961, 5.343, 21.715], [3.434, 7.29, 18.251], [3.709, 1.206, 21.99], [0.612, 8.314, 16.764], [5.246, 9.678, 15.543], [7.621, 9.292, 19.21], [10.243, 7.538, 15.196], [0.218, 7.823, 23.462], [5.271, 0.196, 18.157], [1.961, 5.337, 21.705], [8.96, 9.122, 23.095], [2.154, 5.151, 15.274], [4.089, 1.939, 16.318], [0.211, 10.264, 23.521], [9.139, 5.473, 18.656], [1.999, 10.472, 19.465], [4.814, 3.767, 18.574], [1.958, 0.089, 21.701], [0.209, 1.205, 21.994], [1.959, 3.869, 23.098], [0.275, 1.131, 19.901], [5.462, 7.868, 21.505], [6.513, 0.224, 13.189], [9.14, 7.889, 13.541], [2.31, 4.03, 19.598], [8.526, 4.229, 11.941], [7.257, 1.4, 15.418], [7.799, 9.902, 16.449], [1.523, 5.016, 12.909], [5.721, 8.444, 12.684], [7.432, 6.355, 19.745], [4.974, 7.232, 14.58], [-0.029, 10.119, 16.268], [10.183, 4.974, 16.688], [5.975, 3.744, 16.193], [4.411, 4.735, 14.168], [0.068, 8.44, 12.418], [2.79, 0.291, 14.725], [3.856, 0.062, 16.339], [3.62, 6.185, 19.841], [2.774, 8.787, 16.764]]}, "run_times": ["melt and quench of 2 cells with the learned potential PET-MAD, 64 runs (163 atoms): 2,571 to 5,003 s each on 4 vCPUs (AMD EPYC, Intel Xeon).", "r²SCAN relaxation, 128 runs (163 atoms): 130 to 856 s each on 16 vCPUs (AMD EPYC, Intel Xeon).", "HSE06 single point, 4 runs (163 atoms): 419 to 709 s each on 16 vCPUs (AMD EPYC, Intel Xeon)."]}